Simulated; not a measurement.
{"formula": "Ca4In2N", "space_group": "I4_1/amd", "property": "surface energy and work function", "of": {"face": "(1 0 1)", "termination": "Ca, with CaN at 0.39 Å, Ca at 0.78 Å and In at 1.16 Å beneath it as cut"}, "method": {"name": "r²SCAN on a slab", "program": "dft", "known_error": "In our r²SCAN tests, work functions were 0.2 eV too low on average and up to 0.7 (37 faces of 16 crystals), and five elements' mean surface energies within 21% of measurement; compounds' are untested."}, "notes": ["The surface stress is rough: in our test on one face of a metal, it went from 0.8 to 1.9 N/m with the mesh and the thickness.", "The cut breaks 19.4 Ca–In (3.34 to 3.60 Å), 2.8 Ca–N (2.45 Å) and 1.4 In–In (3.17 Å) bonds per nm², for the two new faces together.", "The slab is bare and stoichiometric. A learned potential (PET-OMat) chose its cut and starting positions, from which r²SCAN relaxed it. A reconstruction may have been missed, and no other thickness was tried."], "values": {"surface_energy_J_per_m2": 0.8, "work_function_eV": 2.58, "tensile_surface_stress_averaged_over_directions_N_per_m": 0.7, "outer_atoms_move_out_from_slab_middle_A": {"Ca": -0.16}}, "structure": {"origin_choice": 2, "cell": {"a": 4.9, "c": 28.987}, "sites": [["Ca", "8e", 0, 0.25, 0.1242], ["Ca", "8e", 0, 0.25, 0.7939], ["In", "8e", 0, 0.25, 0.2847], ["N", "4a", 0, 0.75, 0.125]], "relaxed_in": "r²SCAN", "starting_structure": "a calculated one from the Materials Project", "slab": {"atoms": 42, "thickness_A": 14.5, "surface_cell": {"a": 4.9, "b": 14.9, "gamma": 99.5}}}, "ground_state": {"method": "r²SCAN", "program": "dft", "energy_above_hull_meV_per_atom": 0, "magnetic_order": "none"}, "run_times": {"this_property": ["The learned potential PET-OMat, first guess at the structure, which DFT may not use (14 atoms): 9 s on 4 vCPUs (Intel Xeon).", "The learned potential PET-OMat, screening and relaxations of candidate slabs, 4 runs: from 27 s (at most 112 atoms, 1 face) to 3.6 min (at most 112 atoms, 13 faces) on 16 vCPUs, summing to 6.0 min.", "r²SCAN relaxation in a fixed cell, 4 runs (cell with vacuum): from 20 s (14 atoms, 64 k-points, 5 steps) to 74 s (42 atoms, 24 k-points, 6 steps) on 16 vCPUs (AMD EPYC), summing to 2.9 min.", "r²SCAN single point, 7 runs: from 16 s (14 atoms, 144 k-points, cell with vacuum) to 78 s (42 atoms, 48 k-points, cell with vacuum) on 16 vCPUs, summing to 5.2 min.", "Together these used 3.8 vCPU-hours.", "These runs were for 4 cuts of its faces together."]}}